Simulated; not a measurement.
{"formula": "U3Si", "space_group": "Pm-3m", "property": "optical response and colour of a metal", "method": {"name": "r²SCAN", "program": "dft", "known_error": "In our tests on 21 metals, its reflectance near 633 nm missed the measured one by 4 percentage points in the median, but by 19 to 28 in copper, TiN and AuAl₂, and in an earlier test by 38 in VN."}, "notes": ["The spectrum is that of independent particles, without local fields or spin–orbit coupling. The free electrons' damping isn't calculated, but taken as 0.1 eV. The transitions between bands are smeared by 0.1 eV, and their lifetimes, which would smooth peaks and dips, are left out.", "A reflectance is a flat surface's at normal incidence, and the colour is that of its mirror reflection in daylight. They and ε are means over polarisations. The film is free-standing and has that mean ε, and the sunlight is AM1.5G. The sphere is far smaller than the wavelength, and a value for a range is a mean over photon energy.", "These are the figures of the magnetic order that is given, and can change much with that order. The plasma energy and colour can be far off if the moments are false. Correlation, which makes the electrons of a narrow f band heavier, is left out, so the real plasma energies are probably lower. r²SCAN misplaces the f levels of uranium, so the transitions from or to them are unreliable.", "The lowest plasmon is taken as the first energy at which ε₁ rises through zero with an ε₂ under 2, or under 5 if that zero is sharp. The strongest peak of energy loss can lie far higher. Over 8 eV ε₁ often grazes zero, so the plasmon can be many eV wide, and another zero could have counted. Its energy hasn't been tested against measurement.", "The remaining notes are on the crystal's structure and ground state.", "A measured crystal that otherwise matches it is reported with a distortion to a lower symmetry, which the calculated one lacks.", "A real form can lie above another if it is made at high pressure or temperature. DFT can also misrank two forms, as r²SCAN puts rutile above anatase, and hcp Co above bcc.", "A partly filled 5f shell has several states in r²SCAN, and a calculation can end in one that is up to 0.1 eV per atom above the lowest, with another gap and another ranking of the magnetic orders. In our tests, r²SCAN's volumes for metals with moments on uranium ran from 4% too small to 7% too large.", "DFT can miss strong correlation in the 5f bands of uranium, so the real states at the Fermi level may be quite different."], "caution": "The crystal's structure or ground state is in some doubt; see the notes after the results.", "structure": {"cell": {"a": 4.245}, "sites": [["U", "3c", 0, 0.5, 0.5], ["Si", "1a", 0, 0, 0]], "relaxed_in": "r²SCAN", "starting_structure": "a calculated one from the Materials Project"}, "values": {"unscreened_plasma_energy_of_free_electrons_eV": 4.77, "lowest_plasmon_eV": 15.66, "interband_onset_eV": null, "reflectance_percent": {"450 nm": 59, "550 nm": 64, "633 nm": 69, "650 nm": 69}, "permittivity_at_633_nm": {"ε1": -13, "ε2": 33}, "interband_ε2": {"0.5 eV": 136, "0.75 eV": 84, "1 eV": 79, "1.25 eV": 71, "1.5 eV": 51, "2 eV": 32, "3 eV": 23, "5 eV": 11}, "plasmonic_quality_−ε1/ε2_at_633_nm": 0.39, "colour_CIELAB": {"L*": 84, "a*": 2, "b*": 5, "C*": 5}, "sunlight_absorbed_by_an_opaque_piece_percent": 30, "daylight_through_a_10_nm_film_percent": 14, "absorption_of_a_small_sphere_in_water_um2_per_um3": {"400 to 700 nm": 10, "700 to 1350 nm": 2.4}, "mean_interband_ε2_from_800_to_2500_nm": 80}, "ground_state": {"method": "r²SCAN", "program": "dft", "energy_above_hull_meV_per_atom": 41, "magnetic_order": "ferromagnetic", "kind_of_order_is_decided_in_this_method": false}, "notes_on_the_results": {"notes": ["With the transitions between bands, the lowest plasmon lies at 15.66 eV, where the mean ε₁ rises through zero and ε₂, with the free electrons' part, is 0.35.", "Up to 8 eV, the mean ε₂ of the transitions between bands has a local peak of 15 at 6.0 eV. It is already over 1 at 0.3 eV, the lowest energy that is looked at, so no onset is given. A clear window, in which it stays under 1 just above the plasmon, is looked for only where the plasmon lies under 5 eV.", "The absorption of a small sphere of it in water has no strong, clear peak between 0.5 and 5 eV, but rises to 49 μm² per μm³ by 5 eV. The sphere's plasmon needs ε₁ near −3.5 and a small ε₂.", "The remaining notes are on the crystal's structure and ground state.", "Another structure of this formula, one from the Materials Project in space group I4/mmm, lies 38 meV per atom below the crystal.", "The ground state's moments on uranium are the spins alone, without the orbital moments that spin–orbit coupling brings. The real moments on uranium, and their order, may be quite different, and in many such metals they vanish.", "The magnetic order is undecided, since the lowest states are too close to rank with confidence. DFT often gives a metal weak moments that the real one lacks, so this one's may not be real."]}, "run_times": {"this_property": ["r²SCAN single point with independent-particle optics (4 atoms, 3,456 k-points, 59 empty bands, k·p interpolation between the k-points, spin-polarised): 7.0 min on 4 vCPUs (AMD EPYC)."]}}